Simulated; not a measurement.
{"formula": "CdAs2", "space_group": "I4_122", "property": "orbital make-up of the electronic states", "method": {"name": "r²SCAN+rVV10, with Löwdin's projections of the states", "program": "our DFT code", "known_error": "In our tests on 61 crystals, our DFT code and VASP agreed within 0.05 eV on a centre and 1 point on a share nine times in ten, but another choice of orbitals often changes a share by 10 to 60% of itself, and typically moves a centre by 0.1 eV, or by 0.3 for an early metal's d and 0.7 for a metal's p."}, "notes": ["Our DFT code projects the states on free atoms' orbitals, made orthogonal by Löwdin's method, and our own script averages over energy, so counts and shares are approximate.", "A shell's centre is the mean energy of the middle 80% of its filled states, over all its element's atoms, and its marks are the means around their 10% and 90% points. Its count includes its share of the bonds, so a formally empty shell has one too.", "In our tests against measurement (in arXiv:1505.05245 and arXiv:2007.11150), r²SCAN put the d states of Zn and Cd 1.6 to 3.2 eV too high.", "Energies are from the valence-band top, and states are counted down to −17 eV. A shell may have gaps between its marks, so its centre is a mean and needn't be a level. Weight in a distant band can pull a mark far out, and the centre too.", "The shares of the highest filled and the lowest empty state are means over any states that are degenerate with them. Those within 0.3 eV can differ, since a flatter band nearby can outweigh that state."], "caution": "Some of these results are doubtful; see the notes after them.", "structure": {"cell": {"a": 7.98, "c": 4.693}, "sites": [["Cd", "4a", 0, 0, 0], ["As", "8f", 0.4397, 0.25, 0.125]], "relaxed_in": "r²SCAN+rVV10", "starting_structure": "a calculated one from the Materials Project"}, "values": {"filled_shells": {"Cd 4d": {"electrons_per_atom": 10.0, "centre_eV": -8.56, "lower_mark_eV": -9.0, "upper_mark_eV": -8.1}, "As 4s": {"electrons_per_atom": 1.8, "centre_eV": -10.5, "lower_mark_eV": -13.3, "upper_mark_eV": -4.9}, "As 4p": {"electrons_per_atom": 3.7, "centre_eV": -2.78, "lower_mark_eV": -7.6, "upper_mark_eV": -0.7}}, "shares_within_0.3_eV_of_the_valence_band_top_percent": {"As 4p": 87, "Cd 4d": 4, "As 4s": 1, "the rest": 8}, "shares_within_0.3_eV_of_the_conduction_band_bottom_percent": {"As 4s": 20, "As 4p": 17, "the rest": 62}, "shares_of_the_highest_filled_state_percent": {"As 4p": 94, "Cd 4d": 2, "the rest": 5}, "shares_of_the_lowest_empty_state_percent": {"As 4s": 22, "As 4p": 15, "the rest": 63}}, "ground_state": {"method": "r²SCAN+rVV10", "program": "our DFT code", "energy_above_hull_meV_per_atom": 0, "magnetic_order": "none"}, "notes_on_the_results": {"notes": ["The rest of the states lies in shells that aren't named, such as most elements' outer s, or in no orbital, as between the atoms. At the conduction-band bottom it is so large that the named shells are a poor description. Most metals' empty p shells aren't projected on, so their neighbours' counts and shares take in part of that weight.", "The remaining notes are on the crystal's structure and ground state.", "At its size, the gap in r²SCAN+rVV10 is typically 20 to 40% too narrow, by our tests, and can be under half the real one."]}, "run_times": {"this_property": ["Our DFT code, r²SCAN+rVV10 single point with density of states (6 atoms, 7×7×7 k-mesh, 14×14×14 k-mesh for the density of states): 14 s on 16 vCPUs (AMD EPYC)."]}}